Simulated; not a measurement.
{"formula": "Cu3O2(AsF6)", "space_group": "C2/m", "property": "electric field gradients and quadrupole couplings", "method": {"name": "r²SCAN+U+rVV10 (U = 3 eV on Cu)", "program": "dft", "known_error": "These runs use the DFT code's usual PAW data, as the ground state did."}, "notes": ["The gradients are for atoms at rest. Vzz is the tensor's principal value of largest size. A coupling is the size of eQVzz/h, for the isotope's tabulated quadrupole moment Q (Stone, IAEA, INDC(NDS)-0833, 2021). A site's number counts its element's sites in the structure's order.", "The gradients are those of the magnetic state, whose order, uneven filling of the orbitals or slight distortion can give a site a gradient or an asymmetry that the structure's symmetry forbids. Where it makes a site's atoms differ, the largest is given. An NQR line leaves out the hyperfine field of that order, which would split it.", "The remaining notes are on the crystal's structure and ground state.", "r²SCAN+U+rVV10 can choose the wrong magnetic order, or give one to a crystal that really has none."], "caution": "Some of these results are doubtful; see the notes after them.", "structure": {"cell": {"a": 10.271, "b": 6.162, "c": 4.99, "beta": 90.27}, "sites": [["Cu", "2a", 0, 0, 0], ["Cu", "4e", 0.25, 0.25, 0], ["As", "2d", 0, 0.5, 0.5], ["O", "4i", 0.1691, 0, 0.9045], ["F", "4i", 0.4034, 0, 0.207], ["F", "8j", 0.099, 0.2997, 0.3636]], "relaxed_in": "r²SCAN+U+rVV10 (U = 3 eV on Cu)", "starting_structure": "a calculated one from the Alexandria database"}, "values": {"sites": {"Cu1": {"Vzz_1e21_V_per_m2": -10.9, "asymmetry": 0.13, "Vzz_axis": "along a", "isotope": "63Cu", "quadrupole_coupling_size_MHz": 57.7, "highest_NQR_line_MHz": 29.0}, "Cu2": {"Vzz_1e21_V_per_m2": -2.97, "asymmetry": 0.96, "Vzz_axis": "at 68° to its shortest bond (to O)", "isotope": "63Cu", "quadrupole_coupling_size_MHz": 15.8, "highest_NQR_line_MHz": 9.05}, "As": {"Vzz_1e21_V_per_m2": 3.34, "asymmetry": 0.16, "isotope": "75As", "quadrupole_coupling_size_MHz": 25.1, "highest_NQR_line_MHz": 12.6}, "O": {"Vzz_1e21_V_per_m2": -7.2, "asymmetry": 0.25, "isotope": "17O", "quadrupole_coupling_size_MHz": 4.46, "highest_NQR_line_MHz": 1.32}, "F1": {"Vzz_1e21_V_per_m2": 19.0, "asymmetry": 0.13}, "F2": {"Vzz_1e21_V_per_m2": 20.4, "asymmetry": 0.03}}}, "ground_state": {"method": "r²SCAN+U+rVV10", "program": "dft", "energy_above_hull_meV_per_atom": 216, "magnetic_order": "ferromagnetic", "kind_of_order_is_decided_in_this_method": false}, "notes_on_the_results": {"notes": ["By Löwdin's projections in the DFT code, Cu1's d orbitals hold 9.57 electrons, and dxy + dx²−y² − (dxz + dyz)/2 − dz² is +0.29, with z along the axis of Vzz; Cu2's d orbitals hold 9.35 electrons, and dxy + dx²−y² − (dxz + dyz)/2 − dz² is −0.24, with z along the axis of Vzz. These counts move charge from anions to cations, so they compare only between sites with like neighbours, and to about 0.03 electron. A positive imbalance makes Vzz more positive, but uneven p orbitals, which aren't counted, often outweigh it.", "At As, O, F1 and F2, a coarser mesh of k-points may change the gradient by up to a quarter, or by 0.04 × 10²¹ V/m² where it is small.", "Where the asymmetry is near 1, Vzz's sign and axis say little.", "The remaining notes are on the crystal's structure and ground state.", "The crystal's strongest bonds, judged by their lengths, formed layers before its relaxation, and now form a three-dimensional network.", "The magnetic order is undecided, since the lowest states are too close to rank with confidence.", "The gap depends on the order: in r²SCAN+U+rVV10 and on the same k-points, another state, with opposed spins and no net moment, has a gap that is 0.12 eV wider.", "The electrons with a U may settle in several states, and this is the lowest that a search found in this cell.", "The crystal comes out as a metal with its U, which suits insulators: a U favours moments, and an order of charges or orbitals that would open a gap can be missed."]}, "run_times": {"this_property": ["r²SCAN+U+rVV10 single point with electric field gradients (12 atoms, 1,280 k-points, spin-polarised): 84 s on 16 vCPUs (Intel Xeon).", "r²SCAN+U+rVV10 single point with electric field gradients on a coarser k-mesh as a check (12 atoms, 576 k-points, spin-polarised): 23 s on 16 vCPUs (Intel Xeon).", "r²SCAN+U+rVV10 single point (12 atoms, 576 k-points, spin-polarised): 55 s on 16 vCPUs (AMD EPYC).", "Together these used 43 vCPU-minutes."]}}